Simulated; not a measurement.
{"material": "amorphous SiO₂/largely crystalline HfO₂ with an oxide layer of 75% Ho and 25% Ge", "family": "dipole layers between amorphous silica and largely crystalline hafnia", "design": {"dopant": "Ho", "codopant": "Ge", "share": 25}, "added_cations_1e14_per_cm2": {"Ge": 1.81, "Ho": 5.44}, "method": "Learned potentials made this structure. NEP89 quenched the two films, and PET-MAD relaxed them, and then, with every mass set to 25 u, melted the middle of the stack at 5000 K, held it at 3200 K for 4.5 ps, cooled it to 1400 K in 9 ps and then to 100 K, and relaxed it. r²SCAN in our DFT code at 500 eV (PAW, Γ point, dipole correction) then relaxed it for up to 12 steps, towards 0.12 eV/Å. Atoms tagged 0 stayed where the potentials put them, and those tagged 2 moved as one body. The undoped stacks' and crystalline oxides' values were calculated beforehand in our DFT code, with the same PAW files. A threshold shift is the vacuum step of a blank, which is the same stack with a layer of HfO₂, less this stack's. The learned potential is poor for open 4f shells, so it melted Y in place of Ho, and only the DFT relaxation tells the two apart. There Ho is trivalent, with its 4f electrons held in the core, so their levels are left out of the gap.", "check_against_measurements": "This method missed its check: for six elements, differences between mean shifts were 0.32 V off, where 0.25 was allowed and predicting no change gives 0.44. That supports a large change's direction, and not its size. The other quantities are unchecked. No measured shift was compared for Ge. No measured shift was compared for Ho.", "limits": "There is no silicon channel, gate metal or fixed charge, and the layer was put at the interface by hand. The potentials have no explicit long-range electrostatics. PET-MAD's energies favour large dipoles more than r²SCAN's do, so it probably exaggerates differences between layers. The slab's free faces can set its gap. The melt's height is fixed by an assumed volume for each oxide, which the added thickness mostly repeats.", "note": "This is one small glass. Its step scatters from glass to glass by 0.6 to 1.2 V, depending on the layer, so only the mean of many is a prediction. A state's shares are as our DFT code divides it among the atoms, and another division would give other shares.", "caution": "Some of these results are doubtful; see the notes after them.", "zero_of_the_shifts": "The blank only adds HfO₂ to HfO₂, which should shift nothing, yet its vacuum step lies 0.26 ± 0.05 V from that of the stack with no layer, for an unknown cause. So the zero of these shifts is unsure by about that much, and those from the blank were mostly more negative than the measured ones.", "threshold_shift_of_all_cells_V": {"mean": -0.332, "standard_error": 0.077, "cells": 127, "mean_from_the_stack_with_no_layer": -0.067}, "r2SCAN": {"vacuum_step_hafnia_less_silica_eV": -0.707, "slab_gap_eV": 3.57, "highest_filled_state_shares": {"Si": 0.03, "O": 0.94, "Hf": 0.0, "Ho": 0.02, "Ge": 0.0}, "lowest_empty_state_shares": {"Si": 0.44, "O": 0.54, "Hf": 0.0, "Ho": 0.01, "Ge": 0.01}, "threshold_shift_V": -1.158, "largest_force_left_eV_per_angstrom": 0.082, "dopants": {"Ge": {"effective_coordination_number": 4.4, "oxygen_bond_angstrom": 1.807, "share_of_its_oxygens_on_Si": 0.22, "share_of_its_oxygens_on_Hf": 0.67}, "Ho": {"effective_coordination_number": 5.48, "oxygen_bond_angstrom": 2.27, "share_of_its_oxygens_on_Si": 0.43, "share_of_its_oxygens_on_Hf": 0.61}}, "Si_O_Si_bridges": 39, "oxygens_on_one_Si": 17, "O_O_bonds": 0}, "structure_from_the_learned_potentials": {"cell_angstrom": [10.5, 10.5, 29.0], "elements": "Si O O O O Si O Si O O O O O O O O Si O O O O Si Si O Si Si Si Si O O O O O O O O O Si O O O Si Si O O O Si O Si Si Si Si O O Si O O O O O O O Si Si O O Si Si O Si O O O O O O O Hf O O O O O O Hf Hf Hf Hf Hf Hf Hf O O Hf Hf Hf Hf Hf Hf Hf Hf Hf Hf O O O O O Hf O O O Hf O O Hf O O O O O O O O O O O O O Hf O O Hf O O O O O Hf O O O O O O Ho O O O O Ge O Ho O Ho Ge Ho O O Ho Ho O O O O", "tags": "000001100110010111111111100010001000000110111110011101001001010011111110221112121112121112222121111112212212211121221112221222122211222211122112111111111111111111111", "positions_angstrom": [[9.438, 1.567, 7.27], [3.667, 6.087, 7.429], [10.252, 8.343, 5.649], [7.912, 2.169, 7.422], [0.241, 3.894, 8.551], [10.404, 9.858, 12.398], [7.402, 7.533, 15.239], [0.986, 3.529, 7.177], [6.335, 0.138, 7.184], [4.13, 6.537, 11.615], [4.71, 10.28, 10.416], [3.45, 8.221, 8.952], [4.907, 9.695, 5.292], [2.873, 1.618, 12.434], [9.073, 8.654, 8.148], [9.256, 3.233, 15.341], [4.351, 2.14, 12.884], [7.255, 0.168, 10.906], [6.426, 4.951, 11.232], [4.809, 0.961, 13.924], [0.385, 0.758, 13.095], [4.969, 5.474, 10.67], [7.882, 3.146, 14.52], [4.262, 3.58, 13.614], [10.214, 4.919, 9.732], [6.342, 1.71, 7.539], [2.511, 9.424, 8.362], [1.383, 8.343, 5.852], [6.321, 8.658, 12.405], [2.467, 2.821, 7.3], [5.47, 8.047, 7.232], [5.261, 2.635, 6.723], [7.942, 3.317, 12.89], [9.355, 0.16, 6.489], [1.267, 4.969, 6.503], [10.402, 2.577, 6.414], [9.43, 6.233, 8.889], [3.481, 10.419, 5.704], [10.253, 1.352, 8.663], [1.845, 10.371, 9.454], [5.39, 6.43, 9.352], [2.72, 5.62, 6.182], [5.708, 0.969, 15.246], [8.97, 4.419, 10.693], [6.01, 1.779, 9.128], [3.905, 4.306, 10.523], [0.701, 10.323, 16.409], [7.583, 8.795, 5.904], [6.082, 9.27, 6.369], [5.809, 0.93, 10.508], [1.287, 1.978, 12.489], [8.91, 7.642, 9.325], [2.229, 6.995, 5.419], [0.906, 2.007, 10.875], [9.071, 9.065, 6.56], [2.196, 9.582, 5.134], [1.797, 0.972, 16.106], [1.453, 8.596, 7.458], [3.56, 4.339, 5.516], [8.206, 8.103, 10.628], [3.37, 10.364, 7.344], [10.228, 10.153, 10.78], [4.518, 7.212, 8.241], [3.714, 2.834, 6.203], [5.421, 2.015, 11.666], [8.848, 9.486, 12.783], [7.602, 9.307, 11.728], [7.863, 4.609, 11.878], [9.586, 8.275, 17.811], [0.553, 0.756, 9.918], [2.469, 3.842, 16.072], [3.457, 1.497, 5.273], [0.318, 9.822, 21.84], [3.822, 2.048, 22.048], [0.655, 6.394, 19.158], [10.043, 4.648, 17.6], [5.688, 0.59, 19.919], [7.321, 0.576, 23.429], [5.576, 3.296, 20.203], [7.317, 9.822, 21.842], [5.289, 6.343, 14.165], [4.99, 1.921, 16.372], [2.193, 3.725, 20.177], [5.569, 6.983, 23.86], [4.937, 8.009, 15.303], [3.82, 0.574, 23.427], [0.396, 4.319, 19.531], [7.372, 9.954, 19.626], [2.148, 7.606, 17.918], [2.069, 8.413, 22.324], [9.07, 3.166, 22.344], [9.068, 4.54, 23.813], [2.071, 1.726, 23.864], [5.465, 7.349, 18.547], [5.57, 8.413, 22.324], [0.007, 9.43, 19.583], [2.487, 2.299, 17.396], [5.623, 2.014, 18.447], [1.747, 7.909, 14.408], [3.986, 4.644, 19.744], [3.91, 9.952, 19.748], [7.319, 5.832, 23.439], [3.819, 5.833, 23.438], [5.519, 8.618, 20.246], [9.069, 6.982, 23.859], [5.568, 9.787, 23.791], [9.288, 0.449, 19.414], [2.067, 4.54, 23.813], [5.57, 3.165, 22.345], [7.134, 3.4, 18.118], [8.276, 6.091, 18.78], [0.763, 2.604, 18.32], [0.319, 5.832, 23.437], [3.022, 7.71, 16.07], [3.817, 4.573, 21.859], [0.32, 0.576, 23.427], [9.124, 3.509, 20.119], [3.392, 6.32, 18.818], [1.603, 6.024, 13.892], [0.318, 4.574, 21.858], [5.569, 4.541, 23.813], [7.32, 4.574, 21.858], [2.054, 8.834, 20.087], [0.32, 2.051, 22.049], [9.072, 9.785, 23.792], [2.068, 6.982, 23.858], [3.563, 1.139, 18.695], [3.82, 7.296, 22.042], [0.318, 7.296, 22.041], [9.07, 8.412, 22.324], [6.94, 8.652, 18.116], [3.605, 8.576, 13.844], [2.071, 3.165, 22.344], [9.07, 1.725, 23.866], [7.319, 7.296, 22.041], [7.321, 2.05, 22.05], [4.186, 3.633, 18.005], [7.227, 0.77, 17.893], [7.368, 4.615, 19.689], [5.572, 1.725, 23.866], [2.07, 9.787, 23.792], [5.718, 5.817, 19.813], [8.909, 8.543, 20.289], [3.815, 9.821, 21.839], [0.723, 6.654, 16.554], [4.27, 8.691, 11.752], [9.707, 0.431, 16.603], [6.929, 4.45, 15.03], [8.143, 5.876, 12.934], [5.934, 9.882, 15.614], [9.822, 6.486, 17.881], [0.89, 5.486, 10.61], [8.139, 9.314, 16.401], [1.09, 3.413, 13.177], [2.428, 4.948, 12.021], [7.034, 6.134, 14.279], [9.048, 2.223, 17.716], [0.483, 9.191, 15.289], [7.146, 1.735, 14.93], [4.605, 4.414, 15.686], [0.628, 4.571, 15.286], [3.993, 8.75, 18.149], [1.244, 9.608, 17.822], [0.986, 8.697, 12.65], [5.265, 6.521, 16.732]]}, "structure_after_r2SCAN": {"cell_angstrom": [10.5, 10.5, 29.0], "elements": "Si O O O O Si O Si O O O O O O O O Si O O O O Si Si O Si Si Si Si O O O O O O O O O Si O O O Si Si O O O Si O Si Si Si Si O O Si O O O O O O O Si Si O O Si Si O Si O O O O O O O Hf O O O O O O Hf Hf Hf Hf Hf Hf Hf O O Hf Hf Hf Hf Hf Hf Hf Hf Hf Hf O O O O O Hf O O O Hf O O Hf O O O O O O O O O O O O O Hf O O Hf O O O O O Hf O O O O O O Ho O O O O Ge O Ho O Ho Ge Ho O O Ho Ho O O O O", "tags": "000001100110010111111111100010001000000110111110011101001001010011111110221112121112121112222121111112212212211121221112221222122211222211122112111111111111111111111", "positions_angstrom": [[9.438, 1.567, 7.27], [3.667, 6.087, 7.429], [10.252, 8.343, 5.649], [7.912, 2.169, 7.422], [0.241, 3.894, 8.551], [10.394, 9.761, 12.33], [7.703, 7.46, 14.986], [0.986, 3.529, 7.177], [6.335, 0.138, 7.184], [4.13, 6.373, 11.537], [4.754, 10.213, 10.299], [3.45, 8.221, 8.952], [4.907, 9.695, 5.292], [2.874, 1.533, 12.35], [9.073, 8.654, 8.148], [9.368, 3.177, 15.14], [4.347, 2.075, 12.773], [7.246, 0.135, 10.909], [6.445, 4.844, 11.105], [4.864, 0.89, 13.763], [0.402, 0.654, 13.024], [4.991, 5.367, 10.564], [7.99, 3.068, 14.335], [4.26, 3.544, 13.433], [10.222, 4.92, 9.698], [6.342, 1.71, 7.539], [2.511, 9.424, 8.362], [1.383, 8.343, 5.852], [6.267, 8.626, 12.395], [2.467, 2.821, 7.3], [5.47, 8.047, 7.232], [5.261, 2.635, 6.723], [8.006, 3.202, 12.707], [9.355, 0.16, 6.489], [1.267, 4.969, 6.503], [10.402, 2.577, 6.414], [9.43, 6.233, 8.889], [3.481, 10.419, 5.704], [10.253, 1.352, 8.663], [1.836, 10.351, 9.457], [5.416, 6.455, 9.34], [2.72, 5.62, 6.182], [5.839, 0.899, 15.026], [8.976, 4.308, 10.542], [6.035, 1.774, 9.113], [3.928, 4.228, 10.291], [0.89, 10.376, 16.082], [7.583, 8.795, 5.904], [6.082, 9.27, 6.369], [5.82, 0.884, 10.453], [1.294, 1.884, 12.442], [8.899, 7.637, 9.321], [2.229, 6.995, 5.419], [0.893, 1.966, 10.846], [9.071, 9.065, 6.56], [2.196, 9.582, 5.134], [1.991, 1.022, 15.767], [1.453, 8.596, 7.458], [3.56, 4.339, 5.516], [8.133, 8.085, 10.594], [3.37, 10.364, 7.344], [10.179, 10.101, 10.721], [4.518, 7.212, 8.241], [3.714, 2.834, 6.203], [5.4, 1.993, 11.554], [8.827, 9.442, 12.762], [7.567, 9.266, 11.721], [7.893, 4.5, 11.724], [9.816, 8.333, 17.442], [0.525, 0.718, 9.905], [2.627, 3.906, 15.839], [3.457, 1.497, 5.273], [0.564, 9.873, 21.467], [4.068, 2.099, 21.675], [0.879, 6.461, 18.767], [10.292, 4.698, 17.232], [5.919, 0.623, 19.577], [7.566, 0.627, 23.055], [5.813, 3.35, 19.848], [7.562, 9.873, 21.468], [5.481, 6.278, 13.885], [5.118, 1.849, 16.137], [2.427, 3.779, 19.788], [5.814, 7.034, 23.486], [5.08, 8.008, 14.899], [4.066, 0.625, 23.054], [0.626, 4.365, 19.151], [7.608, 9.992, 19.26], [2.381, 7.66, 17.609], [2.315, 8.464, 21.951], [9.315, 3.217, 21.971], [9.313, 4.591, 23.44], [2.316, 1.777, 23.491], [5.708, 7.413, 18.178], [5.815, 8.464, 21.951], [0.237, 9.491, 19.23], [2.702, 2.316, 17.086], [5.855, 2.049, 18.128], [1.808, 7.789, 14.213], [4.226, 4.701, 19.379], [4.14, 9.996, 19.394], [7.564, 5.883, 23.065], [4.064, 5.884, 23.065], [5.757, 8.659, 19.877], [9.314, 7.032, 23.486], [5.813, 9.838, 23.418], [9.516, 0.502, 19.078], [2.313, 4.591, 23.44], [5.816, 3.216, 21.972], [7.37, 3.42, 17.777], [8.516, 6.124, 18.394], [0.96, 2.623, 17.974], [0.564, 5.883, 23.064], [3.223, 7.678, 15.76], [4.063, 4.624, 21.486], [0.566, 0.627, 23.054], [9.363, 3.563, 19.748], [3.616, 6.368, 18.478], [1.741, 5.912, 13.644], [0.564, 4.625, 21.484], [5.814, 4.592, 23.439], [7.565, 4.625, 21.485], [2.298, 8.864, 19.724], [0.565, 2.102, 21.675], [9.318, 9.836, 23.419], [2.314, 7.033, 23.484], [3.757, 1.208, 18.434], [4.065, 7.347, 21.669], [0.564, 7.346, 21.667], [9.315, 8.462, 21.951], [7.191, 8.688, 17.754], [3.63, 8.508, 13.533], [2.317, 3.216, 21.971], [9.316, 1.776, 23.493], [7.564, 7.346, 21.668], [7.567, 2.101, 21.676], [4.432, 3.687, 17.647], [7.45, 0.801, 17.56], [7.606, 4.659, 19.316], [5.818, 1.776, 23.493], [2.316, 9.838, 23.419], [5.962, 5.859, 19.414], [9.147, 8.585, 19.915], [4.06, 9.872, 21.466], [0.913, 6.708, 16.136], [4.281, 8.531, 11.504], [9.898, 0.469, 16.288], [7.034, 4.371, 14.838], [8.257, 5.768, 12.73], [6.111, 9.813, 15.339], [10.043, 6.551, 17.499], [0.892, 5.479, 10.583], [8.366, 9.32, 16.035], [1.119, 3.326, 13.102], [2.463, 4.785, 11.864], [7.215, 6.059, 14.113], [9.26, 2.235, 17.412], [0.635, 9.219, 15.002], [7.272, 1.642, 14.7], [4.718, 4.493, 15.416], [0.757, 4.525, 15.057], [4.217, 8.804, 17.79], [1.472, 9.672, 17.484], [0.93, 8.553, 12.476], [5.461, 6.572, 16.381]]}, "notes_on_the_results": {"known_limit": "Where our DFT code holds a lanthanide's 4f shell in the core, it uses pslibrary's PAW files with an added f projector. That projector was set by agreement with VASP, so a repeat in VASP isn't wholly independent. "}, "run_times": ["melt and quench of 2 cells with the learned potential PET-MAD, 64 runs (165 atoms): 2,125 to 6,753 s each on 4 vCPUs (AMD EPYC, Intel Xeon).", "r²SCAN relaxation in our DFT code, 128 runs (165 atoms): 125 to 867 s each on 16 vCPUs (AMD EPYC, Intel Xeon).", "HSE06 single point in our DFT code, 4 runs (165 atoms): 452 to 1,089 s each on 16 vCPUs (AMD EPYC, Intel Xeon)."]}